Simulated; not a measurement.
{"material": "amorphous Al₀.₉Zn₀.₁O₁.₄₅ on 4H-SiC", "family": "amorphous insulators on GaN and silicon carbide", "design": {"channel": "4H-SiC", "host": "Al", "guest": "Zn", "share": 0.1, "nitrogen": 0}, "what": "one periodic stack of amorphous Al₀.₉Zn₀.₁O₁.₄₅ and 4H-SiC(0001), with two interfaces", "formula": "Al44Zn5C120H24O83Si120", "method": "Quenched from the melt with the learned potential PET-MAD, and partly relaxed in r²SCAN with the channel's inner planes held. The barriers use this stack's line-up, HSE06 edges for the channel, and dielectric-dependent PBE0 edges for the vibrating glass. The channel is two mirrored halves, whose backs are capped with hydrogen and face each other across a gap.", "check_against_measurements": {"summary": "Barriers for holes were compared with 18 photoemission values from three groups, mostly of simple oxides on GaN. A change of insulator within one group's values was 0.63 eV off, against 1.03 eV for predicting no change, but among the metal oxides alone it was hardly better than predicting no change. Barriers for electrons failed the same check (1.6 eV off, no better than no change), and oxynitrides, the interface's own dipole and the other properties are unchecked.", "properties": {"barrier for holes": {"bar": "missed, with an error in a change of 0.63 eV, where 0.5 was allowed and predicting no change gives 1.03", "least_change_taken_as_resolved": "0.65 eV"}}, "failed": {"barrier for electrons": "an error in a change of 1.63 eV, against a bar of 0.50 and 1.60 for predicting no change"}}, "known_limit": "Against 12 measured cases on GaN and SiC, ten of this method's conduction edges were within about 0.8 eV, as often high as low. MgO's was about 3 eV too low, and that of an oxide of Al and Ti 1.5 eV too high. So a change in the barrier for electrons between insulators was no better than predicting none.", "caveats": ["By our own rule, a cell is partly crystallised if its cations' strongest Bragg peak is over half a perfect crystal's. Glassy ones have 0.15 to 0.4 of it, and some lie between.", "The hybrid's gaps of these glasses can miss those of real films by about 2 eV either way. Silica's is 9.9 eV against a measured 8.9 (Afanas'ev and Stesmans, 2000), and MgO's barriers on GaN are 2.3 eV for holes and 0.1 for electrons, against a measured 1.2 and 2.8 (Supardan and colleagues, 2019)."], "against_photoemission": "This very pair wasn't compared. In the check's Al₂O₃ on 4H-SiC, the insulator's conduction edge over the channel's valence edge is 0.82 eV below one group's measured value, and the barrier for holes is 0.71 eV above one group's measured value. This design may miss by another amount.", "quench_ps": 13.8, "partly_crystallised": false, "strongest_bragg_peak_of_the_cations": 0.185, "barriers_ev": {"electrons": 0.519, "holes": 3.163}, "r2scan_gap_at_one_k_point_ev": 2.303, "largest_force_left_ev_angstrom": 0.092, "structure_from_learned_potential": {"lattice_angstrom": [[9.228, 5.328, 0.0], [-9.228, 5.328, 0.0], [0.0, 0.0, 44.849]], "sites_fractional": [["Si", 0.0008, 0.5047, 0.6113], ["Si", 0.1679, 0.8367, 0.6108], ["Si", 0.0032, 0.0081, 0.6124], ["Si", 0.1688, 0.3357, 0.6105], ["Si", 0.3365, 0.6711, 0.611], ["Si", 0.3371, 0.1655, 0.6129], ["Si", 0.5025, 0.5023, 0.6104], ["Si", 0.671, 0.8389, 0.6121], ["Si", 0.5014, 0.0006, 0.6118], ["Si", 0.6673, 0.3423, 0.6106], ["Si", 0.8385, 0.6711, 0.6105], ["Si", 0.8391, 0.1731, 0.613], ["C", 0.1681, 0.6694, 0.5973], ["C", 0.3352, 0.0013, 0.597], ["C", 0.1715, 0.1698, 0.5978], ["C", 0.3359, 0.5023, 0.597], ["C", 0.5035, 0.8362, 0.5972], ["C", 0.4988, 0.3345, 0.5971], ["C", 0.6696, 0.6695, 0.5977], ["C", 0.8368, 0.0065, 0.5978], ["C", 0.6704, 0.1725, 0.599], ["C", 0.8359, 0.5043, 0.5961], ["C", 0.0015, 0.8397, 0.5974], ["C", 0.0028, 0.338, 0.5976], ["Si", 0.1668, 0.667, 0.5551], ["Si", 0.3335, 0.0001, 0.5551], ["Si", 0.1677, 0.1669, 0.5554], ["Si", 0.3336, 0.5001, 0.5548], ["Si", 0.5006, 0.8339, 0.5552], ["Si", 0.4992, 0.3329, 0.555], ["Si", 0.6671, 0.6671, 0.5551], ["Si", 0.8339, 0.0014, 0.5555], ["Si", 0.6676, 0.1676, 0.5558], ["Si", 0.8338, 0.5006, 0.5546], ["Si", 0.0, 0.8348, 0.5551], ["Si", 0.0001, 0.3339, 0.5552], ["C", 0.1667, 0.5, 0.541], ["C", 0.3333, 0.8333, 0.541], ["C", 0.1667, 1.0, 0.541], ["C", 0.3333, 0.3333, 0.541], ["C", 0.5, 0.6667, 0.541], ["C", 0.5, 0.1667, 0.541], ["C", 0.6667, 0.5, 0.541], ["C", 0.8333, 0.8333, 0.541], ["C", 0.6667, 1.0, 0.541], ["C", 0.8333, 0.3333, 0.541], ["C", 0.0, 0.6667, 0.541], ["C", 0.0, 0.1667, 0.541], ["Si", 0.1667, 0.5, 0.4987], ["Si", 0.3333, 0.8333, 0.4987], ["Si", 0.1667, 1.0, 0.4987], ["Si", 0.3333, 0.3333, 0.4987], ["Si", 0.5, 0.6667, 0.4987], ["Si", 0.5, 0.1667, 0.4987], ["Si", 0.6667, 0.5, 0.4987], ["Si", 0.8333, 0.8333, 0.4987], ["Si", 0.6667, 1.0, 0.4987], ["Si", 0.8333, 0.3333, 0.4987], ["Si", 0.0, 0.6667, 0.4987], ["Si", 0.0, 0.1667, 0.4987], ["C", 0.1667, 0.6667, 0.4847], ["C", 0.3333, 0.0, 0.4847], ["C", 0.1667, 0.1667, 0.4847], ["C", 0.3333, 0.5, 0.4847], ["C", 0.5, 0.8333, 0.4847], ["C", 0.5, 0.3333, 0.4847], ["C", 0.6667, 0.6667, 0.4847], ["C", 0.8333, 0.0, 0.4847], ["C", 0.6667, 0.1667, 0.4847], ["C", 0.8333, 0.5, 0.4847], ["C", 0.0, 0.8333, 0.4847], ["C", 0.0, 0.3333, 0.4847], ["Si", 0.1667, 0.6667, 0.4426], ["Si", 0.3333, 0.0, 0.4426], ["Si", 0.1667, 0.1667, 0.4426], ["Si", 0.3333, 0.5, 0.4426], ["Si", 0.5, 0.8333, 0.4426], ["Si", 0.5, 0.3333, 0.4426], ["Si", 0.6667, 0.6667, 0.4426], ["Si", 0.8333, 0.0, 0.4426], ["Si", 0.6667, 0.1667, 0.4426], ["Si", 0.8333, 0.5, 0.4426], ["Si", 0.0, 0.8333, 0.4426], ["Si", 0.0, 0.3333, 0.4426], ["C", 1.0, 0.5, 0.4287], ["C", 0.1667, 0.8333, 0.4287], ["C", 0.0, 0.0, 0.4287], ["C", 0.1667, 0.3333, 0.4287], ["C", 0.3333, 0.6667, 0.4287], ["C", 0.3333, 0.1667, 0.4287], ["C", 0.5, 0.5, 0.4287], ["C", 0.6667, 0.8333, 0.4287], ["C", 0.5, 1.0, 0.4287], ["C", 0.6667, 0.3333, 0.4287], ["C", 0.8333, 0.6667, 0.4287], ["C", 0.8333, 0.1667, 0.4287], ["Si", 1.0, 0.5, 0.3865], ["Si", 0.1667, 0.8333, 0.3865], ["Si", 0.0, 0.0, 0.3865], ["Si", 0.1667, 0.3333, 0.3865], ["Si", 0.3333, 0.6667, 0.3865], ["Si", 0.3333, 0.1667, 0.3865], ["Si", 0.5, 0.5, 0.3865], ["Si", 0.6667, 0.8333, 0.3865], ["Si", 0.5, 1.0, 0.3865], ["Si", 0.6667, 0.3333, 0.3865], ["Si", 0.8333, 0.6667, 0.3865], ["Si", 0.8333, 0.1667, 0.3865], ["C", 0.1667, 0.6667, 0.3724], ["C", 0.3333, 0.0, 0.3724], ["C", 0.1667, 0.1667, 0.3724], ["C", 0.3333, 0.5, 0.3724], ["C", 0.5, 0.8333, 0.3724], ["C", 0.5, 0.3333, 0.3724], ["C", 0.6667, 0.6667, 0.3724], ["C", 0.8333, 0.0, 0.3724], ["C", 0.6667, 0.1667, 0.3724], ["C", 0.8333, 0.5, 0.3724], ["C", 0.0, 0.8333, 0.3724], ["C", 0.0, 0.3333, 0.3724], ["H", 0.1667, 0.6667, 0.3485], ["H", 0.3333, 0.0, 0.3485], ["H", 0.1667, 0.1667, 0.3485], ["H", 0.3333, 0.5, 0.3485], ["H", 0.5, 0.8333, 0.3485], ["H", 0.5, 0.3333, 0.3485], ["H", 0.6667, 0.6667, 0.3485], ["H", 0.8333, 0.0, 0.3485], ["H", 0.6667, 0.1667, 0.3485], ["H", 0.8333, 0.5, 0.3485], ["H", 0.0, 0.8333, 0.3485], ["H", 0.0, 0.3333, 0.3485], ["Si", 0.0032, 0.506, 0.9999], ["Si", 0.1691, 0.8446, 0.9998], ["Si", 0.9982, 0.0021, 0.0016], ["Si", 0.1672, 0.338, 0.001], ["Si", 0.3361, 0.6714, 0.9999], ["Si", 0.3321, 0.171, 0.0], ["Si", 0.503, 0.5056, 0.0015], ["Si", 0.6645, 0.8356, 0.9998], ["Si", 0.5006, 0.013, 0.9972], ["Si", 0.668, 0.3373, 0.0], ["Si", 0.8351, 0.6674, 0.0005], ["Si", 0.8352, 0.1685, 0.9995], ["C", 0.1698, 0.6737, 0.0129], ["C", 0.3348, 0.0068, 0.0141], ["C", 0.1666, 0.1704, 0.0142], ["C", 0.336, 0.5052, 0.0144], ["C", 0.4992, 0.8409, 0.0124], ["C", 0.5003, 0.3367, 0.0138], ["C", 0.6695, 0.6708, 0.0144], ["C", 0.8312, 0.0007, 0.0142], ["C", 0.6691, 0.1715, 0.0131], ["C", 0.8352, 0.5015, 0.014], ["C", 0.9993, 0.8352, 0.0144], ["C", 0.0004, 0.3379, 0.014], ["Si", 0.1676, 0.6681, 0.0558], ["Si", 0.3338, 0.001, 0.056], ["Si", 0.1669, 0.1672, 0.0563], ["Si", 0.3339, 0.5011, 0.0565], ["Si", 0.4995, 0.8352, 0.0555], ["Si", 0.4999, 0.3335, 0.0562], ["Si", 0.6675, 0.6677, 0.0564], ["Si", 0.8327, 0.9998, 0.0562], ["Si", 0.667, 0.1673, 0.0556], ["Si", 0.8337, 0.4997, 0.0562], ["Si", 0.9997, 0.8334, 0.0564], ["Si", 0.9995, 0.3341, 0.0561], ["C", 0.1667, 0.5, 0.0701], ["C", 0.3333, 0.8333, 0.0701], ["C", 0.1667, 1.0, 0.0701], ["C", 0.3333, 0.3333, 0.0701], ["C", 0.5, 0.6667, 0.0701], ["C", 0.5, 0.1667, 0.0701], ["C", 0.6667, 0.5, 0.0701], ["C", 0.8333, 0.8333, 0.0701], ["C", 0.6667, 1.0, 0.0701], ["C", 0.8333, 0.3333, 0.0701], ["C", 0.0, 0.6667, 0.0701], ["C", 0.0, 0.1667, 0.0701], ["Si", 0.1667, 0.5, 0.1123], ["Si", 0.3333, 0.8333, 0.1123], ["Si", 0.1667, 1.0, 0.1123], ["Si", 0.3333, 0.3333, 0.1123], ["Si", 0.5, 0.6667, 0.1123], ["Si", 0.5, 0.1667, 0.1123], ["Si", 0.6667, 0.5, 0.1123], ["Si", 0.8333, 0.8333, 0.1123], ["Si", 0.6667, 1.0, 0.1123], ["Si", 0.8333, 0.3333, 0.1123], ["Si", 0.0, 0.6667, 0.1123], ["Si", 0.0, 0.1667, 0.1123], ["C", 0.1667, 0.6667, 0.1263], ["C", 0.3333, 0.0, 0.1263], ["C", 0.1667, 0.1667, 0.1263], ["C", 0.3333, 0.5, 0.1263], ["C", 0.5, 0.8333, 0.1263], ["C", 0.5, 0.3333, 0.1263], ["C", 0.6667, 0.6667, 0.1263], ["C", 0.8333, 0.0, 0.1263], ["C", 0.6667, 0.1667, 0.1263], ["C", 0.8333, 0.5, 0.1263], ["C", 0.0, 0.8333, 0.1263], ["C", 0.0, 0.3333, 0.1263], ["Si", 0.1667, 0.6667, 0.1684], ["Si", 0.3333, 0.0, 0.1684], ["Si", 0.1667, 0.1667, 0.1684], ["Si", 0.3333, 0.5, 0.1684], ["Si", 0.5, 0.8333, 0.1684], ["Si", 0.5, 0.3333, 0.1684], ["Si", 0.6667, 0.6667, 0.1684], ["Si", 0.8333, 0.0, 0.1684], ["Si", 0.6667, 0.1667, 0.1684], ["Si", 0.8333, 0.5, 0.1684], ["Si", 0.0, 0.8333, 0.1684], ["Si", 0.0, 0.3333, 0.1684], ["C", 1.0, 0.5, 0.1823], ["C", 0.1667, 0.8333, 0.1823], ["C", 0.0, 0.0, 0.1823], ["C", 0.1667, 0.3333, 0.1823], ["C", 0.3333, 0.6667, 0.1823], ["C", 0.3333, 0.1667, 0.1823], ["C", 0.5, 0.5, 0.1823], ["C", 0.6667, 0.8333, 0.1823], ["C", 0.5, 1.0, 0.1823], ["C", 0.6667, 0.3333, 0.1823], ["C", 0.8333, 0.6667, 0.1823], ["C", 0.8333, 0.1667, 0.1823], ["Si", 1.0, 0.5, 0.2246], ["Si", 0.1667, 0.8333, 0.2246], ["Si", 0.0, 0.0, 0.2246], ["Si", 0.1667, 0.3333, 0.2246], ["Si", 0.3333, 0.6667, 0.2246], ["Si", 0.3333, 0.1667, 0.2246], ["Si", 0.5, 0.5, 0.2246], ["Si", 0.6667, 0.8333, 0.2246], ["Si", 0.5, 1.0, 0.2246], ["Si", 0.6667, 0.3333, 0.2246], ["Si", 0.8333, 0.6667, 0.2246], ["Si", 0.8333, 0.1667, 0.2246], ["C", 0.1667, 0.6667, 0.2386], ["C", 0.3333, 0.0, 0.2386], ["C", 0.1667, 0.1667, 0.2386], ["C", 0.3333, 0.5, 0.2386], ["C", 0.5, 0.8333, 0.2386], ["C", 0.5, 0.3333, 0.2386], ["C", 0.6667, 0.6667, 0.2386], ["C", 0.8333, 0.0, 0.2386], ["C", 0.6667, 0.1667, 0.2386], ["C", 0.8333, 0.5, 0.2386], ["C", 0.0, 0.8333, 0.2386], ["C", 0.0, 0.3333, 0.2386], ["H", 0.1667, 0.6667, 0.2625], ["H", 0.3333, 0.0, 0.2625], ["H", 0.1667, 0.1667, 0.2625], ["H", 0.3333, 0.5, 0.2625], ["H", 0.5, 0.8333, 0.2625], ["H", 0.5, 0.3333, 0.2625], ["H", 0.6667, 0.6667, 0.2625], ["H", 0.8333, 0.0, 0.2625], ["H", 0.6667, 0.1667, 0.2625], ["H", 0.8333, 0.5, 0.2625], ["H", 0.0, 0.8333, 0.2625], ["H", 0.0, 0.3333, 0.2625], ["O", 0.2944, 0.9706, 0.6995], ["O", 0.7821, 0.6857, 0.8158], ["O", 0.258, 0.3612, 0.7528], ["O", 0.3369, 0.6482, 0.9614], ["Al", 0.5091, 0.6693, 0.945], ["O", 0.666, 0.3703, 0.6468], ["O", 0.0269, 0.885, 0.9166], ["O", 0.0511, 0.2349, 0.855], ["O", 0.5804, 0.1774, 0.6956], ["O", 0.8801, 0.2157, 0.904], ["O", 0.5016, 0.0479, 0.9619], ["Al", 0.9045, 0.4337, 0.8241], ["Al", 0.1603, 0.9051, 0.8879], ["O", 0.3093, 0.0339, 0.9141], ["Al", 0.4802, 0.2311, 0.7776], ["O", 0.1649, 0.1781, 0.6974], ["Al", 0.1626, 0.0378, 0.9406], ["Al", 0.6158, 0.3282, 0.7169], ["O", 0.7963, 0.9489, 0.9153], ["Al", 0.9284, 0.0945, 0.9396], ["O", 0.451, 0.0871, 0.8024], ["Al", 0.4252, 0.0688, 0.6721], ["O", 0.7365, 0.6012, 0.7521], ["O", 0.3077, 0.8109, 0.8042], ["Al", 0.6633, 0.5069, 0.9434], ["O", 0.1287, 0.6466, 0.698], ["O", 0.3216, 0.5461, 0.8048], ["O", 0.8795, 0.9913, 0.8251], ["O", 0.2819, 0.3352, 0.8813], ["O", 0.8232, 0.4604, 0.7923], ["O", 0.3116, 0.4912, 0.6995], ["O", 0.5023, 0.5044, 0.6485], ["O", 0.0128, 0.0336, 0.6488], ["O", 0.5505, 0.3945, 0.8005], ["O", 0.138, 0.4634, 0.9092], ["O", 0.7082, 0.6441, 0.9164], ["O", 0.7824, 0.1606, 0.7462], ["Al", 0.1634, 0.4942, 0.9473], ["Al", 0.4721, 0.9424, 0.7877], ["Zn", 0.0205, 0.7036, 0.9401], ["O", 0.7111, 0.3326, 0.8467], ["Al", 0.5554, 0.344, 0.8383], ["O", 0.1143, 0.8922, 0.8133], ["O", 0.7615, 0.4734, 0.6973], ["Al", 0.4585, 0.4413, 0.8944], ["O", 0.1076, 0.7155, 0.8983], ["O", 0.0977, 0.7702, 0.7543], ["O", 0.4971, 0.9974, 0.6476], ["O", 0.3373, 0.6558, 0.6469], ["Al", 0.1084, 0.4935, 0.7186], ["Al", 0.7028, 0.037, 0.9015], ["O", 0.1667, 0.3522, 0.965], ["O", 0.5055, 0.649, 0.75], ["O", 0.8318, 0.6419, 0.964], ["O", 0.8445, 0.158, 0.9637], ["Al", 0.6913, 0.6692, 0.8493], ["Al", 0.7224, 0.547, 0.7889], ["Al", 0.6822, 0.5409, 0.6679], ["Al", 0.438, 0.0034, 0.8936], ["Al", 0.1663, 0.8144, 0.7176], ["Al", 0.4546, 0.7232, 0.8796], ["Al", 0.2573, 0.6431, 0.8221], ["O", 0.8444, 0.663, 0.6477], ["O", 0.6017, 0.7729, 0.8543], ["O", 0.1627, 0.8667, 0.9638], ["Al", 0.2125, 0.2111, 0.8502], ["O", 0.0038, 0.0102, 0.965], ["O", 0.165, 0.2041, 0.8104], ["O", 0.9099, 0.2875, 0.804], ["O", 0.0738, 0.6025, 0.8163], ["O", 0.0145, 0.3055, 0.7047], ["Al", 0.6029, 0.5908, 0.7281], ["O", 0.8643, 0.194, 0.6501], ["O", 0.2832, 0.6455, 0.8615], ["O", 0.1515, 0.8284, 0.6469], ["O", 0.3282, 0.1685, 0.9628], ["O", 0.9561, 0.4605, 0.7424], ["Al", 0.0176, 0.1827, 0.6735], ["Al", 0.3348, 0.5054, 0.6616], ["Al", 0.9687, 0.8925, 0.835], ["O", 0.4495, 0.9106, 0.7497], ["O", 0.8585, 0.7875, 0.867], ["O", 0.5682, 0.4911, 0.8608], ["Al", 0.9882, 0.1835, 0.8166], ["O", 0.0273, 0.5256, 0.9626], ["Al", 0.7105, 0.8604, 0.6852], ["O", 0.5066, 0.883, 0.9003], ["O", 0.9578, 0.4365, 0.8633], ["O", 0.3459, 0.151, 0.6494], ["O", 0.6828, 0.8444, 0.6475], ["Al", 0.6992, 0.9489, 0.8345], ["O", 0.6433, 0.8186, 0.9637], ["O", 0.6128, 0.9374, 0.8029], ["O", 0.0036, 0.7854, 0.6984], ["O", 0.6758, 0.6764, 0.6941], ["O", 0.3197, 0.934, 0.863], ["O", 0.0018, 0.1156, 0.7616], ["Al", 0.1136, 0.5706, 0.8819], ["Zn", 0.8089, 0.3312, 0.6679], ["Al", 0.7902, 0.2674, 0.8743], ["O", 0.0938, 0.1594, 0.9203], ["Al", 0.2993, 0.3324, 0.7153], ["O", 0.5652, 0.8571, 0.7049], ["Al", 0.0872, 0.2807, 0.8935], ["O", 0.5245, 0.3595, 0.9193], ["O", 0.4942, 0.3981, 0.7173], ["Al", 0.8435, 0.8157, 0.9058], ["Al", 0.3322, 0.5342, 0.7673], ["O", 0.8648, 0.0252, 0.6984], ["O", 0.4519, 0.6035, 0.9078], ["Zn", 0.6093, 0.0476, 0.7227], ["O", 0.1749, 0.3419, 0.6479], ["Al", 0.8268, 0.3242, 0.7662], ["Al", 0.1264, 0.7577, 0.7915], ["Zn", 0.1309, 0.9936, 0.6787], ["Al", 0.0225, 0.6776, 0.6681], ["O", 0.5198, 0.5242, 0.9642], ["Al", 0.4364, 0.7552, 0.7318], ["O", 0.3771, 0.2015, 0.8437], ["O", 0.6532, 0.3462, 0.963], ["Zn", 0.9058, 0.6136, 0.7311], ["O", 0.1214, 0.0113, 0.8604], ["O", 0.6326, 0.2841, 0.7541], ["O", 0.2572, 0.6161, 0.7441], ["O", 0.7131, 0.0757, 0.8618], ["Al", 0.9237, 0.1443, 0.7301], ["O", 0.6069, 0.1558, 0.905], ["Al", 0.3014, 0.0156, 0.8296], ["O", 0.986, 0.5112, 0.6482], ["Al", 0.4997, 0.194, 0.94], ["Al", 0.1806, 0.1899, 0.7712], ["O", 0.3154, 0.1562, 0.7606]]}, "structure_after_r2scan": {"lattice_angstrom": [[9.228, 5.328, 0.0], [-9.228, 5.328, 0.0], [0.0, 0.0, 44.849]], "sites_fractional": [["Si", 0.9995, 0.5007, 0.611], ["Si", 0.166, 0.8322, 0.6107], ["Si", 0.0019, 0.004, 0.6118], ["Si", 0.1678, 0.3321, 0.6105], ["Si", 0.3356, 0.6672, 0.6111], ["Si", 0.3358, 0.1612, 0.6127], ["Si", 0.502, 0.4987, 0.6099], ["Si", 0.6697, 0.8344, 0.612], ["Si", 0.4998, 0.9961, 0.6115], ["Si", 0.6658, 0.3375, 0.6102], ["Si", 0.8366, 0.6666, 0.6104], ["Si", 0.8381, 0.1691, 0.6126], ["C", 0.1674, 0.6661, 0.5973], ["C", 0.3336, 0.9973, 0.5969], ["C", 0.1706, 0.1667, 0.5977], ["C", 0.335, 0.499, 0.5969], ["C", 0.5026, 0.8326, 0.5972], ["C", 0.4977, 0.3307, 0.597], ["C", 0.6688, 0.6662, 0.5975], ["C", 0.8352, 0.0024, 0.5977], ["C", 0.669, 0.1684, 0.5989], ["C", 0.8345, 0.5004, 0.596], ["C", 0.0002, 0.8357, 0.5975], ["C", 0.002, 0.3347, 0.5975], ["Si", 0.1668, 0.6665, 0.5551], ["Si", 0.3331, 0.9994, 0.5551], ["Si", 0.1678, 0.1665, 0.5553], ["Si", 0.3336, 0.4995, 0.5549], ["Si", 0.5004, 0.8332, 0.5553], ["Si", 0.4989, 0.3323, 0.5549], ["Si", 0.6671, 0.6666, 0.5551], ["Si", 0.8336, 0.0007, 0.5554], ["Si", 0.6675, 0.1669, 0.5557], ["Si", 0.8336, 0.5001, 0.5546], ["Si", 0.9997, 0.834, 0.5551], ["Si", 0.0001, 0.3335, 0.5552], ["C", 0.1667, 0.5, 0.541], ["C", 0.3333, 0.8333, 0.541], ["C", 0.1667, 1.0, 0.541], ["C", 0.3333, 0.3333, 0.541], ["C", 0.5, 0.6667, 0.541], ["C", 0.5, 0.1667, 0.541], ["C", 0.6667, 0.5, 0.541], ["C", 0.8333, 0.8333, 0.541], ["C", 0.6667, 1.0, 0.541], ["C", 0.8333, 0.3333, 0.541], ["C", 0.0, 0.6667, 0.541], ["C", 0.0, 0.1667, 0.541], ["Si", 0.1667, 0.5, 0.4987], ["Si", 0.3333, 0.8333, 0.4987], ["Si", 0.1667, 1.0, 0.4987], ["Si", 0.3333, 0.3333, 0.4987], ["Si", 0.5, 0.6667, 0.4987], ["Si", 0.5, 0.1667, 0.4987], ["Si", 0.6667, 0.5, 0.4987], ["Si", 0.8333, 0.8333, 0.4987], ["Si", 0.6667, 1.0, 0.4987], ["Si", 0.8333, 0.3333, 0.4987], ["Si", 0.0, 0.6667, 0.4987], ["Si", 0.0, 0.1667, 0.4987], ["C", 0.1667, 0.6667, 0.4847], ["C", 0.3333, 0.0, 0.4847], ["C", 0.1667, 0.1667, 0.4847], ["C", 0.3333, 0.5, 0.4847], ["C", 0.5, 0.8333, 0.4847], ["C", 0.5, 0.3333, 0.4847], ["C", 0.6667, 0.6667, 0.4847], ["C", 0.8333, 0.0, 0.4847], ["C", 0.6667, 0.1667, 0.4847], ["C", 0.8333, 0.5, 0.4847], ["C", 0.0, 0.8333, 0.4847], ["C", 0.0, 0.3333, 0.4847], ["Si", 0.1667, 0.6667, 0.4426], ["Si", 0.3333, 0.0, 0.4426], ["Si", 0.1667, 0.1667, 0.4426], ["Si", 0.3333, 0.5, 0.4426], ["Si", 0.5, 0.8333, 0.4426], ["Si", 0.5, 0.3333, 0.4426], ["Si", 0.6667, 0.6667, 0.4426], ["Si", 0.8333, 0.0, 0.4426], ["Si", 0.6667, 0.1667, 0.4426], ["Si", 0.8333, 0.5, 0.4426], ["Si", 0.0, 0.8333, 0.4426], ["Si", 0.0, 0.3333, 0.4426], ["C", 1.0, 0.5, 0.4287], ["C", 0.1667, 0.8333, 0.4287], ["C", 0.0, 0.0, 0.4287], ["C", 0.1667, 0.3333, 0.4287], ["C", 0.3333, 0.6667, 0.4287], ["C", 0.3333, 0.1667, 0.4287], ["C", 0.5, 0.5, 0.4287], ["C", 0.6667, 0.8333, 0.4287], ["C", 0.5, 1.0, 0.4287], ["C", 0.6667, 0.3333, 0.4287], ["C", 0.8333, 0.6667, 0.4287], ["C", 0.8333, 0.1667, 0.4287], ["Si", 1.0, 0.5, 0.3865], ["Si", 0.1667, 0.8333, 0.3865], ["Si", 0.0, 0.0, 0.3865], ["Si", 0.1667, 0.3333, 0.3865], ["Si", 0.3333, 0.6667, 0.3865], ["Si", 0.3333, 0.1667, 0.3865], ["Si", 0.5, 0.5, 0.3865], ["Si", 0.6667, 0.8333, 0.3865], ["Si", 0.5, 1.0, 0.3865], ["Si", 0.6667, 0.3333, 0.3865], ["Si", 0.8333, 0.6667, 0.3865], ["Si", 0.8333, 0.1667, 0.3865], ["C", 0.1667, 0.6667, 0.3724], ["C", 0.3333, 0.0, 0.3724], ["C", 0.1667, 0.1667, 0.3724], ["C", 0.3333, 0.5, 0.3724], ["C", 0.5, 0.8333, 0.3724], ["C", 0.5, 0.3333, 0.3724], ["C", 0.6667, 0.6667, 0.3724], ["C", 0.8333, 0.0, 0.3724], ["C", 0.6667, 0.1667, 0.3724], ["C", 0.8333, 0.5, 0.3724], ["C", 0.0, 0.8333, 0.3724], ["C", 0.0, 0.3333, 0.3724], ["H", 0.1667, 0.6667, 0.3485], ["H", 0.3333, 0.0, 0.3485], ["H", 0.1667, 0.1667, 0.3485], ["H", 0.3333, 0.5, 0.3485], ["H", 0.5, 0.8333, 0.3485], ["H", 0.5, 0.3333, 0.3485], ["H", 0.6667, 0.6667, 0.3485], ["H", 0.8333, 0.0, 0.3485], ["H", 0.6667, 0.1667, 0.3485], ["H", 0.8333, 0.5, 0.3485], ["H", 0.0, 0.8333, 0.3485], ["H", 0.0, 0.3333, 0.3485], ["Si", 0.0001, 0.5009, 0.9998], ["Si", 0.1662, 0.8402, 0.9996], ["Si", 0.9945, 0.9974, 0.0012], ["Si", 0.1641, 0.3325, 0.0008], ["Si", 0.3322, 0.666, 0.9997], ["Si", 0.328, 0.1656, 0.0002], ["Si", 0.5006, 0.5008, 0.0013], ["Si", 0.6607, 0.83, 0.9992], ["Si", 0.4981, 0.0082, 0.9971], ["Si", 0.6651, 0.3323, 0.0], ["Si", 0.8322, 0.6629, 0.0002], ["Si", 0.8329, 0.1633, 0.999], ["C", 0.1669, 0.6697, 0.0127], ["C", 0.3324, 0.0023, 0.0141], ["C", 0.1632, 0.1657, 0.0142], ["C", 0.3335, 0.5007, 0.0141], ["C", 0.4962, 0.8364, 0.0121], ["C", 0.4973, 0.3322, 0.0137], ["C", 0.667, 0.6666, 0.0142], ["C", 0.8279, 0.9958, 0.014], ["C", 0.6673, 0.1672, 0.0129], ["C", 0.8328, 0.4975, 0.0139], ["C", 0.9967, 0.8314, 0.0142], ["C", 0.9978, 0.3334, 0.0139], ["Si", 0.1672, 0.6676, 0.0557], ["Si", 0.3333, 0.0002, 0.0559], ["Si", 0.1662, 0.1664, 0.0563], ["Si", 0.3336, 0.5003, 0.0563], ["Si", 0.4989, 0.8344, 0.0553], ["Si", 0.4993, 0.3328, 0.0561], ["Si", 0.6673, 0.6672, 0.0562], ["Si", 0.8319, 0.9987, 0.056], ["Si", 0.6669, 0.1666, 0.0555], ["Si", 0.8333, 0.4989, 0.0561], ["Si", 0.9991, 0.8327, 0.0562], ["Si", 0.9989, 0.3332, 0.056], ["C", 0.1667, 0.5, 0.0701], ["C", 0.3333, 0.8333, 0.0701], ["C", 0.1667, 1.0, 0.0701], ["C", 0.3333, 0.3333, 0.0701], ["C", 0.5, 0.6667, 0.0701], ["C", 0.5, 0.1667, 0.0701], ["C", 0.6667, 0.5, 0.0701], ["C", 0.8333, 0.8333, 0.0701], ["C", 0.6667, 1.0, 0.0701], ["C", 0.8333, 0.3333, 0.0701], ["C", 0.0, 0.6667, 0.0701], ["C", 0.0, 0.1667, 0.0701], ["Si", 0.1667, 0.5, 0.1123], ["Si", 0.3333, 0.8333, 0.1123], ["Si", 0.1667, 1.0, 0.1123], ["Si", 0.3333, 0.3333, 0.1123], ["Si", 0.5, 0.6667, 0.1123], ["Si", 0.5, 0.1667, 0.1123], ["Si", 0.6667, 0.5, 0.1123], ["Si", 0.8333, 0.8333, 0.1123], ["Si", 0.6667, 1.0, 0.1123], ["Si", 0.8333, 0.3333, 0.1123], ["Si", 0.0, 0.6667, 0.1123], ["Si", 0.0, 0.1667, 0.1123], ["C", 0.1667, 0.6667, 0.1263], ["C", 0.3333, 0.0, 0.1263], ["C", 0.1667, 0.1667, 0.1263], ["C", 0.3333, 0.5, 0.1263], ["C", 0.5, 0.8333, 0.1263], ["C", 0.5, 0.3333, 0.1263], ["C", 0.6667, 0.6667, 0.1263], ["C", 0.8333, 0.0, 0.1263], ["C", 0.6667, 0.1667, 0.1263], ["C", 0.8333, 0.5, 0.1263], ["C", 0.0, 0.8333, 0.1263], ["C", 0.0, 0.3333, 0.1263], ["Si", 0.1667, 0.6667, 0.1684], ["Si", 0.3333, 0.0, 0.1684], ["Si", 0.1667, 0.1667, 0.1684], ["Si", 0.3333, 0.5, 0.1684], ["Si", 0.5, 0.8333, 0.1684], ["Si", 0.5, 0.3333, 0.1684], ["Si", 0.6667, 0.6667, 0.1684], ["Si", 0.8333, 0.0, 0.1684], ["Si", 0.6667, 0.1667, 0.1684], ["Si", 0.8333, 0.5, 0.1684], ["Si", 0.0, 0.8333, 0.1684], ["Si", 0.0, 0.3333, 0.1684], ["C", 1.0, 0.5, 0.1823], ["C", 0.1667, 0.8333, 0.1823], ["C", 0.0, 0.0, 0.1823], ["C", 0.1667, 0.3333, 0.1823], ["C", 0.3333, 0.6667, 0.1823], ["C", 0.3333, 0.1667, 0.1823], ["C", 0.5, 0.5, 0.1823], ["C", 0.6667, 0.8333, 0.1823], ["C", 0.5, 1.0, 0.1823], ["C", 0.6667, 0.3333, 0.1823], ["C", 0.8333, 0.6667, 0.1823], ["C", 0.8333, 0.1667, 0.1823], ["Si", 1.0, 0.5, 0.2246], ["Si", 0.1667, 0.8333, 0.2246], ["Si", 0.0, 0.0, 0.2246], ["Si", 0.1667, 0.3333, 0.2246], ["Si", 0.3333, 0.6667, 0.2246], ["Si", 0.3333, 0.1667, 0.2246], ["Si", 0.5, 0.5, 0.2246], ["Si", 0.6667, 0.8333, 0.2246], ["Si", 0.5, 1.0, 0.2246], ["Si", 0.6667, 0.3333, 0.2246], ["Si", 0.8333, 0.6667, 0.2246], ["Si", 0.8333, 0.1667, 0.2246], ["C", 0.1667, 0.6667, 0.2386], ["C", 0.3333, 0.0, 0.2386], ["C", 0.1667, 0.1667, 0.2386], ["C", 0.3333, 0.5, 0.2386], ["C", 0.5, 0.8333, 0.2386], ["C", 0.5, 0.3333, 0.2386], ["C", 0.6667, 0.6667, 0.2386], ["C", 0.8333, 0.0, 0.2386], ["C", 0.6667, 0.1667, 0.2386], ["C", 0.8333, 0.5, 0.2386], ["C", 0.0, 0.8333, 0.2386], ["C", 0.0, 0.3333, 0.2386], ["H", 0.1667, 0.6667, 0.2625], ["H", 0.3333, 0.0, 0.2625], ["H", 0.1667, 0.1667, 0.2625], ["H", 0.3333, 0.5, 0.2625], ["H", 0.5, 0.8333, 0.2625], ["H", 0.5, 0.3333, 0.2625], ["H", 0.6667, 0.6667, 0.2625], ["H", 0.8333, 0.0, 0.2625], ["H", 0.6667, 0.1667, 0.2625], ["H", 0.8333, 0.5, 0.2625], ["H", 0.0, 0.8333, 0.2625], ["H", 0.0, 0.3333, 0.2625], ["O", 0.2887, 0.9574, 0.6991], ["O", 0.7694, 0.6582, 0.8158], ["O", 0.2554, 0.3375, 0.752], ["O", 0.329, 0.6385, 0.961], ["Al", 0.4982, 0.6571, 0.9451], ["O", 0.6633, 0.3616, 0.6466], ["O", 0.0257, 0.8722, 0.9161], ["O", 0.0463, 0.2144, 0.8542], ["O", 0.5758, 0.1609, 0.6956], ["O", 0.8783, 0.1914, 0.904], ["O", 0.497, 0.0408, 0.9616], ["Al", 0.8916, 0.406, 0.8244], ["Al", 0.159, 0.8894, 0.8881], ["O", 0.3114, 0.0242, 0.9141], ["Al", 0.4677, 0.2025, 0.7776], ["O", 0.1597, 0.1662, 0.6964], ["Al", 0.1537, 0.0255, 0.9408], ["Al", 0.6118, 0.3109, 0.7172], ["O", 0.7924, 0.9283, 0.9151], ["Al", 0.9227, 0.0867, 0.938], ["O", 0.4334, 0.0562, 0.8024], ["Al", 0.4207, 0.0581, 0.672], ["O", 0.7234, 0.5755, 0.752], ["O", 0.2951, 0.7747, 0.8028], ["Al", 0.6587, 0.4952, 0.9432], ["O", 0.1217, 0.6333, 0.6986], ["O", 0.3041, 0.5099, 0.8051], ["O", 0.8732, 0.9676, 0.8234], ["O", 0.2774, 0.3208, 0.8803], ["O", 0.8117, 0.435, 0.7927], ["O", 0.3247, 0.4853, 0.6993], ["O", 0.5012, 0.4976, 0.648], ["O", 0.0106, 0.027, 0.6483], ["O", 0.539, 0.3671, 0.8003], ["O", 0.1312, 0.4458, 0.909], ["O", 0.7111, 0.622, 0.9142], ["O", 0.7735, 0.1409, 0.7455], ["Al", 0.1562, 0.4813, 0.947], ["Al", 0.4565, 0.9131, 0.7873], ["Zn", 0.017, 0.6916, 0.9404], ["O", 0.7018, 0.306, 0.8457], ["Al", 0.5485, 0.3224, 0.8382], ["O", 0.1052, 0.8639, 0.8137], ["O", 0.7574, 0.457, 0.6971], ["Al", 0.4529, 0.4242, 0.8941], ["O", 0.1016, 0.6984, 0.8982], ["O", 0.088, 0.7498, 0.7545], ["O", 0.4928, 0.9886, 0.6472], ["O", 0.3348, 0.6487, 0.6468], ["Al", 0.0908, 0.478, 0.7198], ["Al", 0.7006, 0.0134, 0.8997], ["O", 0.1628, 0.3422, 0.9648], ["O", 0.495, 0.6265, 0.7505], ["O", 0.8269, 0.6356, 0.9637], ["O", 0.8422, 0.1504, 0.9633], ["Al", 0.6859, 0.6478, 0.8496], ["Al", 0.7104, 0.5209, 0.7888], ["Al", 0.6786, 0.5276, 0.6676], ["Al", 0.4386, 0.9918, 0.8933], ["Al", 0.1609, 0.8035, 0.7181], ["Al", 0.4476, 0.7045, 0.8789], ["Al", 0.244, 0.6115, 0.8219], ["O", 0.8403, 0.6541, 0.6477], ["O", 0.5945, 0.7505, 0.8538], ["O", 0.1583, 0.8598, 0.9635], ["Al", 0.2079, 0.1944, 0.8495], ["O", 0.9973, 0.0015, 0.9646], ["O", 0.1574, 0.1771, 0.8097], ["O", 0.9015, 0.2634, 0.8037], ["O", 0.0614, 0.5743, 0.8169], ["O", 0.0117, 0.2941, 0.705], ["Al", 0.5921, 0.5705, 0.7278], ["O", 0.8638, 0.1884, 0.6498], ["O", 0.2744, 0.6238, 0.8614], ["O", 0.1469, 0.8211, 0.647], ["O", 0.32, 0.1595, 0.9629], ["O", 0.9391, 0.4405, 0.7425], ["Al", 0.0139, 0.173, 0.6728], ["Al", 0.3357, 0.4999, 0.6613], ["Al", 0.964, 0.8727, 0.8346], ["O", 0.4337, 0.8825, 0.7489], ["O", 0.8545, 0.7711, 0.8664], ["O", 0.5625, 0.4694, 0.8607], ["Al", 0.9819, 0.1607, 0.8157], ["O", 0.0225, 0.5163, 0.9623], ["Al", 0.7043, 0.8438, 0.6852], ["O", 0.5031, 0.8666, 0.8993], ["O", 0.9463, 0.4128, 0.8642], ["O", 0.3433, 0.1429, 0.6493], ["O", 0.6805, 0.8352, 0.6475], ["Al", 0.6932, 0.9254, 0.8331], ["O", 0.6345, 0.8071, 0.9632], ["O", 0.5998, 0.9127, 0.8024], ["O", 0.9988, 0.7739, 0.6987], ["O", 0.6718, 0.6604, 0.6944], ["O", 0.3158, 0.9163, 0.8633], ["O", 0.9948, 0.0984, 0.7609], ["Al", 0.104, 0.551, 0.8818], ["Zn", 0.8064, 0.3229, 0.6677], ["Al", 0.7773, 0.243, 0.8746], ["O", 0.0915, 0.1445, 0.9197], ["Al", 0.2961, 0.3194, 0.714], ["O", 0.5566, 0.8345, 0.7051], ["Al", 0.0839, 0.2641, 0.8928], ["O", 0.5159, 0.3427, 0.9195], ["O", 0.489, 0.3784, 0.7166], ["Al", 0.8417, 0.7978, 0.9053], ["Al", 0.3222, 0.5074, 0.7675], ["O", 0.8579, 0.0117, 0.6978], ["O", 0.45, 0.5891, 0.9077], ["Zn", 0.5978, 0.0241, 0.7227], ["O", 0.1741, 0.337, 0.6478], ["Al", 0.8143, 0.301, 0.7664], ["Al", 0.115, 0.7293, 0.7917], ["Zn", 0.1286, 0.9837, 0.6774], ["Al", 0.0193, 0.6692, 0.6681], ["O", 0.5159, 0.5155, 0.9637], ["Al", 0.4234, 0.7269, 0.731], ["O", 0.371, 0.1823, 0.8439], ["O", 0.6474, 0.3371, 0.963], ["Zn", 0.8972, 0.6011, 0.7311], ["O", 0.1204, 0.9925, 0.8595], ["O", 0.6211, 0.2596, 0.7543], ["O", 0.2442, 0.5869, 0.7444], ["O", 0.7164, 0.0545, 0.8604], ["Al", 0.9168, 0.1279, 0.7296], ["O", 0.6127, 0.1414, 0.9015], ["Al", 0.288, 0.9957, 0.8305], ["O", 0.9841, 0.5054, 0.648], ["Al", 0.4828, 0.1814, 0.9413], ["Al", 0.1731, 0.1655, 0.7702], ["O", 0.3043, 0.126, 0.7602]]}, "definitions": "The barrier for holes is the channel's valence edge less the insulator's, and that for electrons is the insulator's conduction edge less the channel's. By our own rule, the glass's valence edge passes over one filled level for every 20 anions, which in oxides usually puts it 0.2 to 0.7 eV under the highest, and with nitrogen can put it further. Its conduction edge passes over up to as many empty levels that are spread over fewer than ten atoms.", "run_times": ["r²SCAN and HSE06 on the channel's crystal (8 atoms): 8 s on 16 vCPUs (Intel Xeon).", "melt, quench and vibrations of the glass with PET-MAD, 6 runs (125 atoms): 2,875 to 2,987 s each on 4 vCPUs (AMD EPYC).", "r²SCAN relaxation of the glass in the DFT code, 6 runs (125 atoms): 141 to 419 s each on 16 vCPUs (AMD EPYC, Intel Xeon).", "levels of the glass in the DFT code, once with HSE06 and twice with dielectric-dependent PBE0, 6 runs (125 atoms): 167 to 326 s each on 16 vCPUs (AMD EPYC, Intel Xeon).", "melt and quench of the insulator on the channel with PET-MAD, 10 runs (300 atoms): 976 to 2,185 s each on 16 vCPUs (AMD EPYC).", "r²SCAN relaxation of the stack in the DFT code, 10 runs (396 atoms): 149 to 284 s each on 16 vCPUs (AMD EPYC, Intel Xeon)."]}